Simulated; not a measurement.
{"formula": "C10H8N6Se2Zn", "space_group": "Cmce", "property": "surface energy and band edges", "of": {"face": "(2 2 1)", "terminations": ["Se, with C (out of ZnC4) at 0.89 Å, N (out of C2N2) at 1.50 Å, H at 2.46 Å, Zn at 2.76 Å and N at 3.17 Å beneath it as cut", "H, with N at 0.71 Å, 3 H at 0.87 Å, C at 1.00 Å, 2 H at 1.10 Å, Se at 1.20 Å, C3HNSe at 1.42 Å, C2N (out of C2N2) at 1.60 Å, C at 1.77 Å, 2 N at 1.91 Å, CH at 2.01 Å, ZnC3 (out of ZnC4) at 2.12 Å, CH at 2.25 Å, 2 N at 2.35 Å, C at 2.49 Å, C2N2 at 2.67 Å, C3HNSe at 2.84 Å and 2 H at 3.16 Å beneath it as cut"]}, "method": {"name": "r²SCAN+rVV10 on a slab", "program": "dft"}, "notes": ["The cut isn't flat, but goes round some atoms.", "The cut breaks 2.3 Zn–N (2.28 Å) bonds per nm², for the two new faces together.", "The slab's two sides differ, so its energy and stress are their means, and any pair of numbers is in the order of the terminations.", "The slab is bare and stoichiometric. A learned potential (PET-OMat) chose its cut and starting positions, from which r²SCAN+rVV10 relaxed it, with its middle held.", "The remaining notes are on the crystal's structure and ground state.", "The gap in r²SCAN+rVV10 is typically 20 to 30% too narrow, by our tests."], "caution": "Some of these results are doubtful; see the notes after them.", "values": {"mean_surface_energy_J_per_m2": null, "ionisation_energy_eV": null, "electron_affinity_eV": null}, "structure": {"cell": {"a": 9.405, "b": 15.651, "c": 8.78}, "sites": [["Zn", "4a", 0, 0, 0], ["C", "8e", 0.25, 0.0254, 0.25], ["C", "8e", 0.25, 0.1962, 0.25], ["C", "8f", 0, 0.1194, 0.7293], ["C", "16g", 0.1728, 0.15, 0.1445], ["N", "8f", 0, 0.1021, 0.86], ["N", "16g", 0.1672, 0.0645, 0.1482], ["H", "8e", 0.25, 0.2654, 0.25], ["H", "8e", 0.25, 0.4563, 0.25], ["H", "16g", 0.1129, 0.1814, 0.0553], ["Se", "8f", 0, 0.1435, 0.5339]], "relaxed_in": "r²SCAN+rVV10", "starting_structure": "a measured one from the Crystallography Open Database", "slab": {"atoms": 270, "thickness_A": 18.3, "surface_cell": {"a": 9.13, "b": 19.79, "gamma": 102.5}}}, "ground_state": {"method": "r²SCAN+rVV10", "program": "dft", "energy_above_hull_meV_per_atom": 270, "magnetic_order": "none"}, "notes_on_the_results": {"notes": ["More than 3.5 Å below the face, neighbouring atoms move 0.5 Å against each other as the slab relaxes, so it may no longer be a piece of this crystal. So its figures are unreliable, and none is given as a value.", "The remaining notes are on the crystal's structure and ground state.", "Its volume ends 6% smaller and its cell's b ends 6% shorter than in the measured structure from which it began. The calculation leaves out thermal and zero-point expansion."], "on_the_method": {"known_error": "None applies, since it gives no value."}}, "run_times": {"this_property": ["The learned potential PET-OMat, first guess at the structure, which DFT may not use (54 atoms): 23 s on 4 vCPUs (AMD EPYC).", "The learned potential PET-OMat, screening and relaxations of candidate slabs, 5 runs: from 7 s (at most 128 atoms) to 21 min (at most 200 atoms, 7 faces) on 16 vCPUs, summing to 42 min.", "r²SCAN+rVV10 single point, 17 runs: from 11 s (108 atoms, 4 k-points, cell with vacuum) to 4.4 min (270 atoms, 6 k-points, cell with vacuum) on 16 vCPUs, summing to 26 min.", "r²SCAN+rVV10 relaxation in a fixed cell, 8 runs (cell with vacuum): from 45 s (162 atoms, 2 k-points, 9 steps) to 7.2 min (162 atoms, 2 k-points, 20 steps) on 16 vCPUs, summing to 30 min.", "r²SCAN+rVV10 single point with band energies, 5 runs: from 11 s (54 atoms, 3×3×3 k-mesh, bands at 1 k-point) to 9.6 min (270 atoms, 6 k-points, bands at 14 k-points, cell with vacuum) on 16 vCPUs, summing to 18 min.", "HSE06 single point with band energies (54 atoms, 3×3×3 k-mesh, bands at 4 k-points): 34 s on 32 vCPUs (AMD EPYC).", "HSE06 single point, 3 runs (cell with vacuum): from 98 s to 5.8 min (both of those: 162 atoms, 2 k-points) on 16 vCPUs, summing to 9.5 min.", "Together these used 34 vCPU-hours.", "These runs were for 4 cuts of its faces together."]}}